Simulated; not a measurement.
{"formula": "HfGeSe", "space_group": "P4/nmm", "property": "orbital make-up of the electronic states", "method": {"name": "r²SCAN, with Löwdin's projections of the states", "program": "our DFT code", "known_error": "In our tests on 61 crystals, our DFT code and VASP agreed within 0.05 eV on a centre and 1 point on a share nine times in ten, but another choice of orbitals often changes a share by 10 to 60% of itself, and typically moves a centre by 0.1 eV, or by 0.3 for an early metal's d and 0.7 for a metal's p."}, "notes": ["Our DFT code projects the states on free atoms' orbitals, made orthogonal by Löwdin's method, and our own script averages over energy, so counts and shares are approximate.", "A shell's centre is the mean energy of the middle 80% of its filled states, over all its element's atoms, and its marks are the means around their 10% and 90% points. Its count includes its share of the bonds, so a formally empty shell has one too.", "Energies are from the Fermi level, and states are counted down to −17 eV. A shell may have gaps between its marks, so its centre is a mean and needn't be a level. Weight in a distant band can pull a mark far out, and the centre too.", "Densities of states are of both spins, and are converged to about 5%, except beside narrow peaks and in dips. Those at the Fermi level are averaged over about 0.1 eV, so beside a steep edge they take in its tail.", "The rest of the states lies in shells that aren't named, such as most elements' outer s, or in no orbital, as between the atoms. Most metals' empty p shells aren't projected on, so their neighbours' counts and shares take in part of that weight.", "These states are calculated without spin–orbit coupling, which would split Hf 5d and Se 4p."], "caution": "Some of these results are doubtful; see the notes after them.", "values": {"filled_shells": {"Hf 5d": {"electrons_per_atom": 3.0, "centre_eV": null, "lower_mark_eV": null, "upper_mark_eV": -1.3}, "Ge 4s": {"electrons_per_atom": 1.3, "centre_eV": -9.3, "lower_mark_eV": -12.4, "upper_mark_eV": -4.2}, "Ge 4p": {"electrons_per_atom": 2.8, "centre_eV": -4.09, "lower_mark_eV": null, "upper_mark_eV": -1.6}, "Se 4p": {"electrons_per_atom": 4.5, "centre_eV": -4.63, "lower_mark_eV": -6.7, "upper_mark_eV": -2.4}}, "states_at_the_fermi_level_per_eV_per_atom": 0.11, "mean_states_per_eV_per_atom_in_ranges_from_the_fermi_level": {"−1.5 to 0 eV": 0.15, "−0.3 to 0 eV": 0.093, "0 to 0.3 eV": 0.17, "0 to 1.5 eV": 0.37}, "shares_at_the_fermi_level_percent": {"Hf 5d": 65, "Ge 4p": 16, "Se 4p": 9, "Ge 4s": 4, "the rest": 6}, "states_at_the_fermi_level_per_eV_per_atom_of_its_element": {"Hf 5d": 0.22, "Ge 4s": 0.013, "Ge 4p": 0.054, "Se 4p": 0.031}}, "structure": {"origin_choice": 2, "cell": {"a": 3.701, "c": 8.251}, "sites": [["Hf", "2c", 0.25, 0.25, 0.2599], ["Ge", "2a", 0.75, 0.25, 0], ["Se", "2c", 0.25, 0.25, 0.6216]], "relaxed_in": "r²SCAN", "starting_structure": "a measured one from the Crystallography Open Database"}, "ground_state": {"method": "r²SCAN", "program": "our DFT code", "energy_above_hull_meV_per_atom": 0, "magnetic_order": "none"}, "notes_on_the_results": {"notes": ["Part of Hf 5d lies far down, among the s bands, which pull its lower mark down to −10.1 eV, and can pull its centre too, which comes out at −3.89 eV, so neither is given as a value.", "Part of Ge 4p lies far down, among the s bands, which pull its lower mark down to −9.6 eV, so that isn't given as a value.", "Averaged over about 0.1 eV, the curve that gives the ranges' means has 0.048 at its own Fermi level, so the figures at the Fermi level depend much on how the states are smeared and sampled.", "Within 1.5 eV of the Fermi level the density of states, per eV and atom and averaged over about 0.1 eV, is highest (0.70) at the upper end of that range. Within 1.5 eV of the Fermi level it is lowest (0.045) at −0.05 eV."]}, "run_times": {"this_property": ["Our DFT code, r²SCAN single point with density of states (6 atoms, 500 k-points, 2,592-point k-mesh for the density of states): 21 s on 4 vCPUs (AMD EPYC)."]}}